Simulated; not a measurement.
{"formula": "CaSn3I8", "space_group": "R-3m", "property": "electric field gradients and quadrupole couplings", "method": {"name": "r²SCAN+rVV10", "program": "dft", "known_error": "In our tests on 74 crystals, 83 quadrupole couplings of various elements lay typically 10% from the measured ones, and within 25% four times in five, though small ones can be far off."}, "notes": ["The gradients are for atoms at rest. Vzz is the tensor's principal value of largest size. A coupling is the size of eQVzz/h, for the isotope's tabulated quadrupole moment Q (Stone, IAEA, INDC(NDS)-0833, 2021). A site's number counts its element's sites in the structure's order.", "Spin–orbit coupling is left out, which can move the gradients at and beside Sn and I. In our tests it moved some heavy elements' by next to nothing, and Bi's in Bi₂Se₃ by over half.", "The remaining notes are on the crystal's structure and ground state.", "The gap of a halide in r²SCAN+rVV10 is typically 25 to 35% too narrow, by our tests.", "With spin–orbit coupling a gap in r²SCAN+rVV10 is usually too narrow, so it needn't be nearer the real one than the gap without."], "values": {"sites": {"Ca": {"Vzz_1e21_V_per_m2": 0.2, "asymmetry": 0.0, "isotope": "43Ca", "quadrupole_coupling_size_MHz": 0.201, "highest_NQR_line_MHz": 0.043}, "Sn1": {"Vzz_1e21_V_per_m2": 0.72, "asymmetry": 0.0}, "Sn2": {"Vzz_1e21_V_per_m2": 0.71, "asymmetry": 0.0}, "I1": {"Vzz_1e21_V_per_m2": 2.05, "asymmetry": 0.0, "Vzz_axis": "along c", "isotope": "127I", "quadrupole_coupling_size_MHz": 34.1, "highest_NQR_line_MHz": 10.2}, "I2": {"Vzz_1e21_V_per_m2": 2.18, "asymmetry": 0.0, "Vzz_axis": "along c", "isotope": "127I", "quadrupole_coupling_size_MHz": 36.3, "highest_NQR_line_MHz": 10.9}, "I3": {"Vzz_1e21_V_per_m2": 2.23, "asymmetry": 0.0, "Vzz_axis": "along c", "isotope": "127I", "quadrupole_coupling_size_MHz": 37.0, "highest_NQR_line_MHz": 11.1}, "I4": {"Vzz_1e21_V_per_m2": -1.94, "asymmetry": 0.0, "Vzz_axis": "along c", "isotope": "127I", "quadrupole_coupling_size_MHz": 32.2, "highest_NQR_line_MHz": 9.66}}}, "structure": {"cell": {"a": 4.474, "c": 84.3}, "sites": [["Ca", "3a", 0, 0, 0], ["Sn", "3b", 0, 0, 0.5], ["Sn", "6c", 0, 0, 0.4166], ["I", "6c", 0, 0, 0.0612], ["I", "6c", 0, 0, 0.1446], ["I", "6c", 0, 0, 0.2279], ["I", "6c", 0, 0, 0.3123]], "relaxed_in": "r²SCAN+rVV10", "starting_structure": "a calculated one, made by putting other elements into a structure from the Materials Project or the Crystallography Open Database and relaxing it with the learned potential PET-OMat"}, "ground_state": {"method": "r²SCAN+rVV10", "program": "dft", "energy_above_hull_meV_per_atom": 1, "magnetic_order": "none"}, "notes_on_the_results": {"notes": ["By Löwdin's projections, I1's p orbital along the axis of Vzz holds 1.74 electrons, and the two across it 1.74 each on average; I2's p orbital along the axis of Vzz holds 1.74 electrons, and the two across it 1.74 each on average; I3's p orbital along the axis of Vzz holds 1.74 electrons, and the two across it 1.74 each on average. These counts move charge from anions to cations, so they compare only between sites with like neighbours, and to about 0.03 electron. In our tests an imbalance of under 0.2 electron followed the gradient poorly."]}, "run_times": {"this_property": ["r²SCAN+rVV10 single point with electric field gradients (12 atoms, 100 k-points): 42 s on 4 vCPUs (Intel Xeon).", "r²SCAN+rVV10 single point (12 atoms, 100 k-points): 65 s on 4 vCPUs (Intel Xeon).", "Together these used 7.1 vCPU-minutes."]}}